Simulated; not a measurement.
{"formula": "BaNiRhSn2", "space_group": "I-4m2", "property": "relaxed structure and formation energy", "method": {"name": "r²SCAN", "program": "dft", "known_error": "On alloys and other crystals with few anions or none in our tests, it missed measured formation enthalpies by 0.05 eV per atom and volumes by 1.5% on average. Its competing phases and elements may have used any of our builds. Put on one zero, their energies agreed within 0.13 meV per atom in nine of ten, but about one magnetic run in fifty ended in another state."}, "notes": ["A learned potential took the relaxation's first steps, and DFT finished it. No distortion of lower symmetry was looked for, except any that an order of spins or orbitals brings, so the crystal may be unstable against one.", "The values with spin–orbit coupling rest on a further run, with no atom moved. All the others leave it out.", "The hull is built from a list of measured and predicted phases of these elements, in the same method. Most of those were relaxed by a learned potential and then loosely by DFT, which in a few left the potential's cell as it was.", "In our tests the cohesive energies of 22 transition metals missed by 0.4 eV per atom on average, and a compound carries its elements' errors in proportion.", "The states at the Fermi level are averaged over about 0.1 eV.", "Our list of phases has no other structure of this formula, so none was compared.", "r²SCAN puts grey tin, the reference for Sn, about 0.1 eV per atom too far below white tin, the metal (against the real difference in Mehl et al., arXiv:2010.07168). So a metal's formation energy can be about 0.1 eV too high for each Sn atom, as our fit to measured intermetallics also finds, with a wide scatter. That changes its energy above the hull only where elemental Sn is a competing phase."], "structure": {"cell": {"a": 4.594, "c": 11.403}, "sites": [["Ba", "2a", 0, 0, 0], ["Ni", "2c", 0, 0.5, 0.25], ["Rh", "2d", 0, 0.5, 0.75], ["Sn", "4e", 0, 0, 0.3527]], "relaxed_in": "r²SCAN", "before_relaxation": {"source": "a calculated one from the Alexandria database", "space_group": "I-4m2", "cell": {"a": 4.677, "c": 11.266}, "sites": [["Ba", "2a", 0, 0, 0], ["Ni", "2c", 0, 0.5, 0.25], ["Rh", "2d", 0, 0.5, 0.75], ["Sn", "4e", 0, 0, 0.3527]]}}, "values": {"formation_energy_eV_per_atom": -0.484, "energy_above_hull_meV_per_atom": 75, "cohesive_energy_eV_per_atom": 4.21, "band_gap_eV": 0.0, "states_at_fermi_level_per_eV_per_atom": 0.7, "unenhanced_sommerfeld_coefficient_mJ_per_K2_per_mol_of_atoms": 1.66, "density_g_per_cm3": 7.4, "volume_Å3_per_atom": 24.07, "magnetic_order": "none", "formation_energy_with_spin_orbit_eV_per_atom": -0.484, "band_gap_with_spin_orbit_eV": 0.0, "states_at_fermi_level_with_spin_orbit_per_eV_per_atom": 0.7, "dimensions_of_bonding": 3, "is_polar": false, "nearest_neighbours_Å": {"Ni–Sn": 2.58, "Rh–Sn": 2.58, "Ba–Sn": 3.66}, "neighbours": {"Ba": "8 Sn at 3.66 Å, 4 Ni at 3.66 Å and 4 Rh at 3.66 Å [2 more Sn at 4.02 Å]", "Ni": "4 Sn at 2.58 Å, 4 Rh at 3.25 Å and 4 Ba at 3.66 Å", "Rh": "4 Sn at 2.58 Å, 4 Ni at 3.25 Å and 4 Ba at 3.66 Å", "Sn": "2 Ni at 2.58 Å, 2 Rh at 2.58 Å, 1 Sn at 3.36 Å and 4 Ba at 3.66 Å [1 more Ba at 4.02 Å]"}, "lowest_mixture_of_other_formulas": [{"formula": "BaRhSn2", "space_group": "Cmcm", "share_of_atoms": 0.8, "formation_energy_eV_per_atom": -0.699, "structure_is_by_analogy": true}, {"formula": "Ni", "share_of_atoms": 0.2}], "energy_above_that_mixture_meV_per_atom": 75}, "notes_on_the_results": {"notes": ["The formation energy is relative to bcc Ba, ferromagnetic fcc Ni, fcc Rh and grey Sn.", "No lower state came from starting with parallel or opposed spins."]}, "run_times": {"relaxation_and_ground_state": ["The learned potential PET-OMat, first guess at the structure, which DFT may not use (5 atoms): 11 s on 4 vCPUs (Intel Xeon).", "r²SCAN single point, 9 runs: from 9 s (5 atoms, 288 k-points, light settings) to 37 s (10 atoms, 128 k-points, spin-polarised, light settings) on 4 vCPUs (AMD EPYC), summing to 2.9 min.", "r²SCAN single point (10 atoms, 144 k-points, spin-polarised, light settings): 14 s on 16 vCPUs (AMD EPYC).", "r²SCAN relaxation (5 atoms, 400 k-points, 5 steps): 21 s on 4 vCPUs (AMD EPYC).", "r²SCAN single point with band energies (5 atoms, 400 k-points, bands at 153 k-points): 31 s on 4 vCPUs (AMD EPYC).", "r²SCAN single point with density of states (5 atoms, 147 k-points, 1,176-point k-mesh for the density of states): 20 s on 4 vCPUs (AMD EPYC).", "r²SCAN+SOC single point with density of states (5 atoms, 147 k-points, 1,176-point k-mesh for the density of states): 18 s on 16 vCPUs (AMD EPYC).", "Together these used 26 vCPU-minutes."]}}